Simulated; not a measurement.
{"property": "adsorption energy", "adsorbate": "PH3", "adsorbate_name": "phosphine", "adsorbate_formula": "H3P", "surface": "bare NiO(100)", "series": ["Adsorption of the hydrides of Si, P, S and Cl on bare NiO(100), changing the element", "Adsorption of PH3 on bare oxides, changing the oxide"], "definition": "The energy of the slab with one adsorbate, less those of the relaxed clean slab and the free adsorbate, so that a negative one means binding. It has no zero-point, thermal or spin–orbit term.", "method": "Plane-wave PAW DFT, with a dipole correction and Gaussian smearing of 0.01 eV, extrapolated to none. r²SCAN+rVV10 relaxed the slabs at a cutoff of 570 eV with the Γ point. rev-vdW-DF2, RPBE-D3 and HSE06-D3 are self-consistent single points on those structures, at 510 eV. D3 is the dftd3 library's, with zero damping for RPBE and Becke–Johnson damping for HSE06. The free adsorbate is in a box, at Γ. The DFT code's cutoffs are the middle of a smooth edge, and its single points have its search for lower electronic states. Its runs with the adsorbate are spin-polarised, with a free moment.", "slab": "The slab was cut from the bulk crystal, with 3 planes, of which the lowest is held. Its (111) planes of Ni have opposed moments, and the lattice is cubic, at that state's relaxed volume. Its back is bare and relaxed. Its cell has 48 Ni and 48 O, and one adsorbate on one side, which is 0.73 per nm².", "search": "The learned potential PET-MAD with D3, the learned potential PET-OMat with D3 and another learned potential proposed poses from 288 starts and 96 further moves. DFT took a few steps in 10 trials, and went on to relax 4. The search was for the whole molecule, and didn't look for its reactions, whose products may lie much lower. Starts were put in contact, so a barrier may lie between the gas and a structure here.", "known_errors": "Against 25 measured energies of small molecules on bare MgO, TiO₂ and ZnO, r²SCAN+rVV10 passed our check. It missed them by 0.12 eV on average (20% of their mean), always binding too strongly, and changes between like cases by 0.08 eV (23%). The other methods' errors in the energies were 9% in rev-vdW-DF2, 17% in RPBE-D3, 24% in HSE06-D3 and 19% in ωB97M-V. None of those adsorbates had P, so this case counts as unchecked. In 76 adsorptions of molecules on silicon and, less often, its oxide and nitride, mostly weak ones, the mean differences from our values corrected to CCSD(T) were 8% (0.05 eV) for r²SCAN+rVV10, 10% for rev-vdW-DF2, 12% for ωB97M-V, 15% for RPBE-D3 and 17% for HSE06-D3. In 70 random cases, two searches that were at least as thorough as this one differed by over 0.05 eV in five (by up to 1.2 eV, or about 50%), and in a sixth only one of them found a minimum with the molecule whole. So a lower structure is missed in a few per cent or more. In 25 cases, 1.3 to 2 times the area moved the energy by 0.02 eV on average (1%), and 0.19 at most. In 27 cases on nine crystalline faces, a slab half as thick again moved it by 0.01 eV on average (1%) and 0.08 at most, but on rutile TiO₂(110) the thickness moved it by up to 0.3 eV (12%).", "notes": ["No Hubbard U is applied to Ni."], "adsorption_energy_eV": {"r²SCAN+rVV10": -0.82, "rev-vdW-DF2": -0.88, "RPBE-D3": -0.83, "HSE06-D3": -0.73}, "agreement": "The 4 functionals agree on the sign. They span 0.15 eV, or 18% of r²SCAN+rVV10's value.", "log10_of_the_desorption_rate_per_s": {"about": "Only an estimate, which takes the binding energy for the barrier. Its prefactor of 1e15 per second is assumed, and could be off by two or three powers of ten. Each 0.1 eV of error in the energy is about another, and r²SCAN+rVV10 mostly binds too strongly, so the true rate is probably higher, and may lie outside the range. A reaction may come first.", "150 °C": {"r²SCAN+rVV10": 5, "range_over_the_functionals": [5, 6]}, "300 °C": {"r²SCAN+rVV10": 8, "range_over_the_functionals": [7, 9]}}, "in_r²SCAN+rVV10": {"geometry": {"about": "A bond here is a distance within 0.4 Å of the sum of two covalent radii, or 0.3 Å with H.", "binding": "Its P is bonded to 1 Ni of the surface.", "bonds_to_the_surface": {"adsorbate P (which had bonds to 3 H) to surface Ni (which had bonds to 5 O)": {"ang": [2.3], "bond_index_ICOBI": [0.39]}}, "height_of_its_lowest_P_over_the_outermost_Ni_and_O_ang": 2.42, "its_most_changed_bonds_free_and_adsorbed_ang": {"P–H": [[1.419, 1.413], [1.419, 1.413], [1.419, 1.415]]}, "angles_free_and_adsorbed_deg": {"at its bonded P": [[92.8, 92.8, 92.8], [97.0, 97.0, 97.1]]}, "largest_move_in_the_slab_but_for_H_ang": {"Ni": 0.14}, "shortest_distance_to_its_periodic_images_ang": 9.69}, "parts_of_the_energy_eV": {"straining_the_slab": 0.11, "straining_the_adsorbate": 0.03, "joining_the_two_in_those_shapes": -0.96}, "rVV10's_term_within_the_whole_eV": -0.19, "bader_charges_e": {"net_on_the_adsorbate's_atoms": 0.12, "at_its_closest_bonds_before_and_after": {"adsorbate P (which had bonds to 3 H)": [1.52, 1.66], "surface Ni (which had bonds to 5 O)": [1.25, 1.17]}}, "dipole_of_the_free_adsorbate_debye": 0.64, "shift_of_the_vacuum_level_on_adsorption_eV": -0.41, "moments_muB": {"free_adsorbate": 0.0, "clean_slab": 0.0, "slab_with_the_adsorbate": 0.0, "of_which_on_the_adsorbate_by_hirshfeld": -0.07, "sum_of_the_slab's_atoms'_sizes_clean_and_covered": [77.9, 77.8]}, "vibrations": {"about": "Harmonic and unscaled. The slab is fixed but for atoms bonded to the adsorbate (unless 6.5 or more times as heavy as their partner), so some modes are partly the slab's. The zero-point change is with all of it fixed. The adsorbed list has only modes with over 12% of their kinetic energy on the adsorbate. Modes against the surface are rough, and those under 100 cm⁻¹ aren't listed.", "free_per_cm": [2404, 2403, 2392, 1132, 1132, 1000], "adsorbed_per_cm": [2428, 2422, 2405, 1116, 1111, 990, 368, 363, 250, 144], "change_of_zero_point_energy_on_adsorption_eV": 0.07}, "structure": {"about": "In Å, from the slab's nearest atom, with z along the outward normal.", "cell_ang": [[11.737, 0.0, 0.0], [0.0, 11.737, 0.0], [0.0, 0.0, 21.0]], "adsorbate": ["P -0.13 -0.10 2.29", "H -1.39 0.11 2.89", "H 0.17 -1.32 2.94", "H 0.61 0.75 3.16"], "nearest_atoms_of_the_slab": ["Ni 0.00 0.00 0.00", "O -1.50 -1.50 -0.13", "O -1.50 1.49 -0.13", "O 1.48 -1.49 -0.13", "O 1.48 1.49 -0.13", "Ni -2.95 0.00 -0.15", "Ni -0.01 -2.94 -0.15", "Ni -0.01 2.94 -0.15", "Ni 2.93 0.00 -0.15", "Ni -2.95 2.94 -0.14"]}}, "orbital_levels_from_the_vacuum_eV": {"about": "A thin slab's edges differ from a thick crystal's, and may be those of either face. An empty level within 1.2 eV of the vacuum is left out.", "r²SCAN+rVV10": {"clean_slab_over_the_whole_zone": {"highest_filled": -4.78, "lowest_empty": -2.9}, "free_adsorbate": {"highest_filled": -6.95}, "with_the_adsorbate_on_the_mesh": {"highest_filled": -4.37, "lowest_empty": -2.51, "shares_of_those_on_the_adsorbate": [0.0, 0.01]}}, "HSE06": {"clean_slab_over_the_whole_zone": {"highest_filled": -5.59, "lowest_empty": -2.0}, "free_adsorbate": {"highest_filled": -7.51}, "with_the_adsorbate_on_the_mesh": {"highest_filled": -5.19, "lowest_empty": -1.66, "shares_of_those_on_the_adsorbate": [0.0, 0.08]}}}, "runs_below": "They are those on the slab with its adsorbate, and any that ran out of memory. The references' had like inputs, and are left out with their warnings. The first steps were stopped after six on purpose, which the DFT code can call a failure.", "run_times": ["relaxations with a learned potential, and not DFT (100 atoms): 18 s on one shared H100.", "search for poses with the learned potential PET-MAD-S 1.6.0 and D3 (100 atoms): 748 s on 16 vCPUs (Intel Xeon).", "search for poses with the learned potential PET-OMat-S 1.0.0 and D3 (100 atoms): 861 s on 16 vCPUs (Intel Xeon).", "r²SCAN+rVV10 first steps from several poses in the DFT code, 3 runs (100 atoms): 331 to 583 s each on 8 vCPUs (AMD EPYC).", "r²SCAN+rVV10 relaxation, 3 runs (100 atoms): 97 to 717 s each on 8 vCPUs (Intel Xeon).", "r²SCAN+rVV10 forces at displaced structures, for vibrations, in the DFT code (100 atoms): 2,478 s on 8 vCPUs (Intel Xeon).", "r²SCAN+rVV10 single point, 2 runs (100 atoms): 443 to 544 s each on 8 vCPUs (Intel Xeon).", "rev-vdW-DF2 and RPBE single points (100 atoms): 355 s on 8 vCPUs (AMD EPYC).", "HSE06 single point (100 atoms): 2,036 s on 8 vCPUs (Intel Xeon)."]}